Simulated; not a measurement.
{"film": "Rh", "face": "Rh(111)", "precursor": "Rh(CH2CHCHCH2)Cp", "co_reactants": ["CH3CH(CH3)OH"], "abbreviations": {"CpH": "cyclopentadiene, C5H6", "Cp": "cyclopentadienyl, C5H5"}, "about": "A calculated cycle of thermal atomic layer deposition (ALD), in growth on one face of the film itself, so it says nothing of nucleation on another material. Its values are calculated, and use a measurement only where they say so. The precursor and the process may never have been tried, and volatility wasn't calculated. * marks an adsorbed species, (g) a gas and (s) a solid. Formulas show which atoms are joined, and no multiple bonds.", "caveat": "In rev-vdW-DF2's tests of this slab with Cl, CO and an adatom, a finer k-mesh than the energies' moved an energy of adsorption by up to 0.01 eV (0.6%), a wider cell (where the site was the same) by 0.04 eV (2.1%), and more held layers by 0.06 eV (3.0%), where the percentages are of those energies' mean size. The clean slab has no moment in rev-vdW-DF2, but r²SCAN+rVV10 has a magnetic state that is 3 meV an atom lower, which isn't used.", "series": ["Thermal ALD on Rh(111) with CH3CH(CH3)OH, in which the metal's precursor changes", "Thermal ALD on Rh(111) from Rh(CH2CHCHCH2)Cp, in which the co-reactant changes", "Thermal ALD from Rh(CH2CHCHCH2)Cp and CH3CH(CH3)OH, in which the film or its face changes"], "conditions": "Rh(CH2CHCHCH2)Cp at 10 Pa for 2 s, then CH3CH(CH3)OH at 100 Pa for 10 s, each followed by 5 s in vacuum.", "method": {"slab": "The slab was cut from the crystal at rev-vdW-DF2's lattice (a = 3.811 Å), and is 6.6 Å thick, with its lowest 50% of atoms held.", "dft": "Plane-wave PAW DFT in our DFT code. Each adsorbed fragment and each step was calculated alone on a slab about 11 to 14 Å wide. Learned potentials proposed poses and paths, and rev-vdW-DF2 gave the structures and the adsorbates' harmonic vibrations. r²SCAN+rVV10, optB88-vdW and RPBE are single points on those. optB88-vdW is close kin to rev-vdW-DF2, so their agreement shows little. RPBE has no dispersion, and can leave a molecule unbound on those structures, which acts as a false barrier to its landing, so its kinetics means little for bulky precursors.", "network": "The steps were listed by rule: the loss of each ligand, the scissions of small fragments, chosen transfers of H and of ligands, and the ways to volatile products. A step outside that list may be faster. A metal complex or silane that any of our cycles doses is taken only in the pose in which it lands, even where a step makes it on the face. Some have a form that is lower by 0.2 to about 2 eV, so such a step can be far too slow. A larger ligand breaks down only by the one or two routes that a rough search with the learned potential PET-MAD found easiest, and takes H in one order. That choice matters: for one Ru precursor, adding other cycles' carbon fragments cut the growth 7 to 600 times, and the precursor's own deposition thousands of times.", "rates": "Harmonic transition-state theory, on the adsorbates' own modes less a saddle's lowest, with those under 50 cm⁻¹ raised to that, and ideal gases with their full entropy. There's no tunnelling, and equivalent paths count once. Diffusion and a molecule's landing in its adsorbed state are assumed to have no barrier. An atom joins or leaves a solid, with no barrier, as a bare adatom. On a flat face a lone one usually lies well above the solid, so the last ligand may leave more easily at a real step or island. A metal atom can also do so with one of the face's O, as at a kink, and in a further run with one halogen. Either can give etching, which may or may not be real. Where DFT's layers of a compound film's own elements, or of Al or Zn, gather into islands, atoms also pass straight between those and the solids, which can speed etching as well as growth, though a step's values are a lone adatom's. Other atoms first have to leave theirs.", "simulation": "Our own mean-field rate equations, with 15 sites a nm² and nothing fitted to measurements, ran from the clean face for up to 100 cycles. Residues can go on building up for thousands, so even a growth that isn't marked as still changing may later fall, or stop. By-products never return, one with a metal, Si or B but no C or H leaves no faster than its vapour pressure in that functional allows (where it isn't also a reactant, and the calculated solids and 100 Pa of O2 can make it up; RPBE's is often many powers of ten above the others', and can give false etching), and the face keeps its structure. In a cycle, residues stay on top and block the face, and a solid that their chemical potentials favour is only noted. The precursor was also run by itself, on the steps that all its cycles on this face share, and once more with its metal's carbides, nitrides, oxides and phosphides free to grow and one atomic layer of the film within reach. Any carbon of its own can also become graphite, with no barrier, in a third such run, and in no other. In those three its own O, and its N except on a nitride, are crowded as its other fragments are. No other solid has a surface of its own, so the model can miss the growth of an oxide that ends a real window. The cycles ended sooner only where they repeated exactly, or were very slow to integrate. Any others are marked as still changing if their deposit varied by over 5% plus 0.005 atoms a nm² in the last 30, unless they swing. A swing's mean can depend on the time steps. Bare foreign adatoms that are under 1e-20 a site name no solid, unless the face also holds islands of them, or bare carbon chains.", "crowding": "A fragment's binding weakens as in DFT's layers of it, or of one with the same two or more atoms other than H, and steeply beyond the densest, which a small cell can make too sharp for a large ligand. Any other, and NH3, is raised by the layer's spreading pressure times its van der Waals footprint, and if it's volatile by at most its binding. Any attraction in DFT's layers is left out, unless single atoms gather into islands. A gas with a calculated vapour pressure counts as volatile above 1e-4 Pa, a sharp switch that can itself start or stop the growth. Only this cycle's own layers lend their curves, so another cycle on this face may crowd the same fragment differently. A molecule that may lie on top of the layer takes almost no room, so one that evaporates slowly can pile up past a layer. A metal complex's saddle is raised as its reactants are, and any other by the mean of its two sides. There are no hydrogen bonds between unlike species, so NH3 and H2O are hindered too much. In 5678 of our rev-vdW-DF2 calculations of a fragment or a saddle in a layer of another, made after this rule was chosen, the mean rise was 0.52 eV, and 0.80 eV by this rule, whose mean error was 0.50 eV (77% of the rises' mean size). 40% of those layers were of O, CO, Cl or F, and 75% on pure metals. A full layer can jam, since a step's products need their whole size in it, which can give a false lack of growth. Growth can be very sensitive to those sizes: making one residue 7% smaller cut one cycle's a hundredfold, and giving fragments that differ only in H their own sizes, in place of one, moved some onsets by over 200 K, in several functionals alike. The model also assumes that H crowds only H, that bare metal atoms crowd only each other, that a co-reactant's own O, N, halogen, Si, B, Al or Zn species crowd only each other (but for O beside a halide or oxide precursor), and that all the rest crowd each other. In DFT's layers those groups do crowd each other. The assumption stands in for a real layer's defects and for reactions on top of it, so the groups' amounts can add up to more than a real face holds. One further run has a single group. Where a layer was calculated in two cells, and its lone fragment binds more strongly in the wider one than in the narrower, that gain counts as part of the crowding here, also for the fragments that take its curve, and so isn't in the printed steps."}, "checks_against_measurements": ["This model missed our pass mark against published processes (70% of each outcome right, and temperatures within 50 K, better than guessing their median and 75% in order). So did an earlier version, whose cases guided its changes. It ran at its own doses, on flat faces, and is fitted to no case, but wasn't built blind to any. Growth counted, self-limited or not, at any temperature that the paper tried, unless one foreign solid stayed favoured. The figures are rev-vdW-DF2's. Its new cases are too few for a pass. Of 6 processes that grew the metal, it grew it in 3, but all of those are just old cases with one more dose. In 6 that grew an oxide or a nitride, it grew no metal, but nothing else either. For 7 precursors, its temperatures of decomposition were a mean 219 K from the published ones (42% of the absolute temperature; +162 K with its sign), or 120 K (23%; +40 K) if their carbon can become graphite, against 85 K for guessing their median. Many of the published ones are only upper bounds, and one is disputed. On the old cases, which are no test of the changes, it grew the metal in 19 of the 24 that did (RPBE in 4, and rev-vdW-DF2 in 2 if every adsorbate crowds every other), and wrongly in 3 of the 11 that didn't. It was off by 78 K (16%; +58 K) in 18 lowest reported temperatures of growth, against 47 K for guessing, and by 267 K (50%; +255 K) in 8 of decomposition, or 126 K (24%; +37 K) with graphite, against 86 K. Temperatures outside 50 to 650 °C count as those ends, and without graphite 9 of the 15 precursors didn't decompose below 650 °C. Most of the processes that grew the metal burn the ligands of Ru, Rh or Ir, and none confirms the model's growth from a chloride, or of a silicide or an aluminide.", "Against the tabulated enthalpies of 26 whole reactions of 12 precursors (halides, carbonyls and RuO₄), for each molecule of precursor, the mean absolute error was 1.57 eV (47% of the mean size) in rev-vdW-DF2, 1.59 (47%) in r²SCAN+rVV10, 1.94 (57%) in optB88-vdW and 1.76 (52%) in RPBE. Every one was too far uphill in every method, so the methods' spread doesn't show this error. VASP repeated three of them in all but RPBE, and was a further 0.05 to 0.36 eV uphill (2% to 13% of the error). In rev-vdW-DF2, 93 differences between them of over 0.3 eV (5.1 on average) were 15% off, and 95% had the right sign. So rev-vdW-DF2 missed our pass mark (0.5 eV and 15%). For 3 that burn two precursors' ligands, the mean absolute error was 5.53 eV (8.9% of the mean size) in rev-vdW-DF2, 4.46 (7.1%) in r²SCAN+rVV10, 5.67 (9.1%) in optB88-vdW and 4.88 (7.8%) in RPBE. So rev-vdW-DF2 missed our pass mark (the same).", "Against 15 barriers of small molecules on Ru, Rh, Ir and NiAl, derived from measurements (three are those of functionals that match molecular beams, one of them RPBE), the mean absolute error was 0.41 eV (46% of the mean size) in rev-vdW-DF2, 0.50 (55%) in r²SCAN+rVV10, 0.35 (39%) in optB88-vdW and 0.16 (18%) in RPBE. On average rev-vdW-DF2 put the 7 from the gas 0.56 eV (77%) too low, the 5 splittings on the surface 0.29 eV (31%) too low and the 3 recombinations 0.28 eV (22%) too high. In rev-vdW-DF2, 29 differences between them of over 0.2 eV (0.87 on average) were 58% off, and 86% had the right sign. So rev-vdW-DF2 missed our pass mark (0.2 eV and 25%, with differences under 50% off and 85% right in sign). RPBE met it. Trends between faces are barely tested. No measured case had a halogen, a precursor or a large ligand, or was on Mo or a silicide.", "Against 9 binding energies of H, O and small molecules on Ru, Rh and Ir, derived from measurements, the mean absolute error was 0.33 eV (29% of the mean size) in rev-vdW-DF2, 0.49 (43%) in r²SCAN+rVV10, 0.33 (29%) in optB88-vdW and 0.29 (25%) in RPBE. In rev-vdW-DF2, all of them were too strong. RPBE's error is mostly that of NH₃ and two alkanes, which it binds too weakly or not at all. In rev-vdW-DF2, 7 differences between them of over 0.2 eV (0.61 on average) were 25% off, and 100% had the right sign. So rev-vdW-DF2 missed our pass mark (0.2 eV and 25%, with differences under 50% off and 85% right in sign). Trends between faces are barely tested. No measured case had a halogen, a precursor or a large ligand, or was on Mo or a compound."], "this_network": {"fragments": 88, "steps": {"with a saddle": 124, "with an estimated top": 1}, "layers": 13}, "how_steps_are_given": "Each functional's list is the reaction energy and the barrier (electronic, in eV), and log10 of the rate constant per second at 200, 300 and 400 °C. All are for the bare face, and count from reactants that lie apart, so crowding changes them. A rate is the constant times each reactant's coverage, and a landing's is for one site at its dose's pressure. The bonds and the prefactor are rev-vdW-DF2's, and the prefactor goes with the electronic barrier at 300 °C. The lists of fastest steps rank only scissions, chosen transfers and desorption, and not additions or most other reverse steps, which may be faster.", "cycle": {"simulation": "rev-vdW-DF2's at 400 °C", "outcome": "no growth of Rh, with solid C favoured", "route": "A closed route for one unit of film, which doesn't run at any useful rate. It's pieced together from the commonest steps in any of that simulation's cycles, with a preference for taking up a co-reactant and for ordinary by-products.", "net": {"reaction": "Rh(CH2CHCHCH2)Cp(g) + 1/2 CH3CH(CH3)OH(g) → Rh(s) + CpH(g) + 1/2 CH3C(CH2)OH(g) + CH2CHCHCH2(g)", "electronic energy, and free energy at 200, 300 and 400 °C with each gas at 1 bar, in eV": {"rev-vdW-DF2": [0.48, -0.48, -0.67, -0.85], "r²SCAN+rVV10": [0.67, -0.29, -0.48, -0.66], "optB88-vdW": [0.37, -0.59, -0.77, -0.95], "RPBE": [0.36, -0.6, -0.79, -0.97]}, "agreement": "The functionals agree on the sign at 300 °C, where they differ by up to 0.31 eV, or 46% of its mean size.", "by_other_methods": {"about": "Enthalpy at 298 K, partly from measurement. The gases and the solid's free atoms are in each method, in Gaussians, with rev-vdW-DF2's vibrations. The atoms condense by their elements' measured enthalpies of sublimation (CRC Handbook, 2000), and a compound forms from its elements in rev-vdW-DF2. It has no spin–orbit coupling, whose lowering of a heavy atom would put deposition further downhill. No rate or simulation uses it. Against the tabulated enthalpies of 12 reductions of gaseous halides and oxides by H₂, the mean absolute error was 0.46 eV (20% of the mean size) in ωB97M-V, 0.55 (23%) in ωB97M(2) and 0.35 (15%) in CCSD(T). So ωB97M-V missed our pass mark (0.5 eV and 15%). On the 26 reactions by which the slabs' methods were checked, the mean absolute error was 0.72 eV (21% of the mean size) in ωB97M-V, 0.85 (25%) in ωB97M(2) and 0.32 (9.4%) in CCSD(T). On the 3 that burn ligands, the mean absolute error was 1.68 eV (2.7% of the mean size) in ωB97M-V, 1.68 (2.7%) in ωB97M(2) and 0.32 (2.1%) in CCSD(T) (on the 1 that gave a value). No scored case had Rh or Ir.", "enthalpy_at_25_°C_eV": {"CCSD(T)": 0.53, "ωB97M-V": 0.07, "ωB97M(2)": 0.82}}}, "doses": [{"dose": "Rh(CH2CHCHCH2)Cp", "sum": "Rh(CH2CHCHCH2)Cp(g) + 1/2 CCHCHC* → Rh(s) + CpH(g) + CH2CHCHCH2(g) + C2*", "steps": [{"step": "Rh(CH2CHCHCH2)Cp(g) → Rh(CH2CHCHCH2)(Cp)*", "rev-vdW-DF2": [-2.83, 0.0, 3.7, 3.7, 3.7], "r²SCAN+rVV10": [-3.29, 0.0, 3.7, 3.7, 3.7], "optB88-vdW": [-2.8, 0.0, 3.7, 3.7, 3.7], "RPBE": [-0.57, 0.0, 3.7, 3.7, 3.5]}, {"step": "Rh(CH2CHCHCH2)(Cp)* → Rh(CH2CHCHCH2)* + (Cp)*", "rev-vdW-DF2": [-0.59, 0.0, 12.3, 12.3, 12.3], "r²SCAN+rVV10": [-0.69, 0.0, 12.3, 12.3, 12.3], "optB88-vdW": [-0.6, 0.0, 12.5, 12.5, 12.4], "RPBE": [-0.5, 0.0, 12.6, 12.6, 12.5], "bonds_at_the_saddle": "Rh–C 2.68 Å", "log10_prefactor": 12.3}, {"step": "Rh(CH2CHCHCH2)* → Rh* + CH2CHCHCH2*", "rev-vdW-DF2": [0.13, 0.41, 8.3, 9.0, 9.4], "r²SCAN+rVV10": [0.11, 0.41, 8.3, 8.9, 9.4], "optB88-vdW": [0.14, 0.45, 7.9, 8.6, 9.1], "RPBE": [0.28, 0.66, 5.6, 6.7, 7.5], "bonds_at_the_saddle": "Rh–C 2.43 Å", "log10_prefactor": 12.5}, {"step": "CH2CHCHCH2* → CH2CHCHCH2(g)", "rev-vdW-DF2": [2.32, 2.32, -6.1, -2.0, 1.0], "r²SCAN+rVV10": [2.73, 2.73, -10.5, -5.5, -2.1], "optB88-vdW": [2.23, 2.23, -5.2, -1.1, 1.7], "RPBE": [0.99, 0.99, 8.0, 9.7, 10.9], "log10_prefactor": 18.4}, {"step": "CCHCHC* → CHCHC* + C*", "times": "1/2", "rev-vdW-DF2": [0.54, 1.53, -2.7, 0.0, 2.0], "r²SCAN+rVV10": [0.39, 1.54, -2.8, 0.0, 1.9], "optB88-vdW": [0.56, 1.56, -3.1, -0.3, 1.7], "RPBE": [0.59, 1.58, -3.3, -0.4, 1.6], "bonds_at_the_saddle": "C–C 2.08 Å", "log10_prefactor": 13.5}, {"step": "CHCHC* → CHC* + CH*", "times": "1/2", "rev-vdW-DF2": [-0.07, 1.14, 2.0, 4.1, 5.5], "r²SCAN+rVV10": [-0.16, 1.19, 1.5, 3.6, 5.1], "optB88-vdW": [0.0, 1.17, 1.7, 3.8, 5.2], "RPBE": [-0.01, 1.18, 1.6, 3.7, 5.2], "bonds_at_the_saddle": "C–C 2.00 Å", "log10_prefactor": 14.1}, {"step": "CHC* → C2* + H*", "times": "1/2", "rev-vdW-DF2": [0.56, 1.32, 0.6, 2.9, 4.5], "r²SCAN+rVV10": [0.49, 1.31, 0.7, 2.9, 4.5], "optB88-vdW": [0.6, 1.36, 0.2, 2.6, 4.2], "RPBE": [0.59, 1.35, 0.3, 2.6, 4.2], "bonds_at_the_saddle": "C–H 1.63 Å", "log10_prefactor": 14.5}, {"step": "CH* → C* + H*", "times": "1/2", "rev-vdW-DF2": [0.28, 1.03, 3.5, 5.2, 6.4], "r²SCAN+rVV10": [0.17, 0.98, 3.9, 5.6, 6.8], "optB88-vdW": [0.35, 1.09, 2.8, 4.6, 5.9], "RPBE": [0.37, 1.1, 2.7, 4.5, 5.9], "bonds_at_the_saddle": "C–H 1.61 Å", "log10_prefactor": 14.2}, {"step": "(Cp)* + H* → CpH*", "rev-vdW-DF2": [0.63, 0.9, 3.4, 5.1, 6.3], "r²SCAN+rVV10": [0.73, 0.96, 2.8, 4.7, 5.9], "optB88-vdW": [0.55, 0.93, 3.2, 4.9, 6.2], "RPBE": [0.53, 0.89, 3.6, 5.3, 6.4], "bonds_at_the_saddle": "C–H 1.48 Å", "log10_prefactor": 13.1}, {"step": "CpH* → CpH(g)", "rev-vdW-DF2": [2.29, 2.29, -6.0, -1.8, 1.1], "r²SCAN+rVV10": [2.66, 2.66, -9.9, -5.1, -1.7], "optB88-vdW": [2.19, 2.19, -4.9, -1.0, 1.8], "RPBE": [0.8, 0.8, 9.9, 11.3, 12.2], "log10_prefactor": 18.3}, {"step": "2 C* → C2*", "times": "1/2", "rev-vdW-DF2": [0.73, 1.74, -5.2, -2.0, 0.2], "r²SCAN+rVV10": [0.9, 1.87, -6.6, -3.1, -0.7], "optB88-vdW": [0.69, 1.71, -4.9, -1.7, 0.5], "RPBE": [0.64, 1.68, -4.6, -1.5, 0.7], "bonds_at_the_saddle": "C–C 2.29 Å", "log10_prefactor": 13.3}, {"step": "Rh* → Rh(s)", "reaction_energy_eV": {"rev-vdW-DF2": -1.55, "r²SCAN+rVV10": -1.62, "optB88-vdW": -1.47, "RPBE": -1.36}}]}, {"dose": "CH3CH(CH3)OH", "sum": "1/2 CH3CH(CH3)OH(g) + C2* → 1/2 CH3C(CH2)OH(g) + 1/2 CCHCHC*", "steps": [{"step": "CH3CH(CH3)OH(g) → CH3CH(CH3)OH*", "times": "1/2", "rev-vdW-DF2": [-0.83, 0.0, 5.0, 5.0, 4.9], "r²SCAN+rVV10": [-1.03, 0.0, 5.0, 5.0, 4.9], "optB88-vdW": [-0.9, 0.0, 5.0, 5.0, 4.9], "RPBE": [0.06, 0.06, 0.3, 0.6, 0.8]}, {"step": "CH3CH(CH3)OH* → CH3CH(CH2)OH* + H*", "times": "1/2", "rev-vdW-DF2": [0.0, 0.68, 6.4, 7.4, 8.1], "r²SCAN+rVV10": [-0.11, 0.63, 6.9, 7.8, 8.5], "optB88-vdW": [0.08, 0.78, 5.2, 6.4, 7.3], "RPBE": [0.27, 0.92, 3.8, 5.2, 6.3], "bonds_at_the_saddle": "C–H 1.49 Å", "log10_prefactor": 13.3}, {"step": "CH3CH(CH2)OH* → CH3C(CH2)OH* + H*", "times": "1/2", "rev-vdW-DF2": [-0.36, 0.55, 9.6, 10.2, 10.7], "r²SCAN+rVV10": [-0.43, 0.53, 9.7, 10.4, 10.8], "optB88-vdW": [-0.26, 0.72, 7.7, 8.7, 9.4], "RPBE": [-0.05, 0.75, 7.4, 8.4, 9.2], "bonds_at_the_saddle": "C–H 1.44 Å", "log10_prefactor": 15.0}, {"step": "CH3C(CH2)OH* → CH3C(CH2)OH(g)", "times": "1/2", "rev-vdW-DF2": [1.36, 1.36, 3.9, 6.4, 8.0], "r²SCAN+rVV10": [1.64, 1.64, 0.9, 3.8, 5.9], "optB88-vdW": [1.34, 1.34, 4.1, 6.5, 8.1], "RPBE": [0.1, 0.1, 13.0, 13.1, 13.1], "log10_prefactor": 18.3}, {"step": "C2* + H* → CHC*", "times": "1/2", "rev-vdW-DF2": [-0.56, 0.76, 5.5, 6.9, 7.9], "r²SCAN+rVV10": [-0.49, 0.82, 4.8, 6.4, 7.4], "optB88-vdW": [-0.6, 0.76, 5.5, 6.9, 7.9], "RPBE": [-0.59, 0.76, 5.5, 6.9, 7.9], "bonds_at_the_saddle": "C–H 1.63 Å", "log10_prefactor": 13.6}, {"step": "C2* → 2 C*", "times": "1/2", "rev-vdW-DF2": [-0.73, 1.01, 2.3, 4.2, 5.5], "r²SCAN+rVV10": [-0.9, 0.97, 2.8, 4.5, 5.8], "optB88-vdW": [-0.69, 1.02, 2.2, 4.1, 5.4], "RPBE": [-0.64, 1.04, 2.0, 3.9, 5.2], "bonds_at_the_saddle": "C–C 2.29 Å", "log10_prefactor": 13.0}, {"step": "C* + H* → CH*", "times": "1/2", "rev-vdW-DF2": [-0.28, 0.74, 5.5, 6.9, 7.8], "r²SCAN+rVV10": [-0.17, 0.82, 4.7, 6.2, 7.3], "optB88-vdW": [-0.35, 0.74, 5.5, 6.9, 7.9], "RPBE": [-0.37, 0.73, 5.6, 7.0, 8.0], "bonds_at_the_saddle": "C–H 1.61 Å", "log10_prefactor": 13.4}, {"step": "CHC* + CH* → CHCHC*", "times": "1/2", "rev-vdW-DF2": [0.07, 1.21, 0.1, 2.3, 3.9], "r²SCAN+rVV10": [0.16, 1.35, -1.4, 1.2, 2.9], "optB88-vdW": [0.0, 1.17, 0.5, 2.7, 4.2], "RPBE": [0.01, 1.19, 0.3, 2.5, 4.1], "bonds_at_the_saddle": "C–C 2.00 Å", "log10_prefactor": 13.0}, {"step": "CHCHC* + C* → CCHCHC*", "times": "1/2", "rev-vdW-DF2": [-0.54, 0.99, 2.3, 4.2, 5.5], "r²SCAN+rVV10": [-0.39, 1.15, 0.7, 2.8, 4.3], "optB88-vdW": [-0.56, 1.0, 2.2, 4.1, 5.4], "RPBE": [-0.59, 0.99, 2.4, 4.2, 5.5], "bonds_at_the_saddle": "C–C 2.08 Å", "log10_prefactor": 12.9}]}]}, "competing_reactions": {"fastest_steps_of_each_reactant_and_ligand": {"Rh(CH2CHCHCH2)(Cp)*": [{"step": "Rh(CH2CHCHCH2)(Cp)* → Rh(CH2CHCHCH2)* + (Cp)*", "values": "as above"}, {"step": "Rh(CH2CHCHCH2)(Cp)* → Rh(cyclo[CCHCHCHCH])(CH2CHCHCH2)* + H*", "rev-vdW-DF2": [-0.86, 0.54, 8.0, 8.8, 9.4], "r²SCAN+rVV10": [-1.03, 0.54, 7.9, 8.8, 9.3], "optB88-vdW": [-0.76, 0.58, 7.6, 8.4, 9.1], "RPBE": [-0.59, 0.69, 6.4, 7.4, 8.2], "bonds_at_the_saddle": "C–H 1.60 Å", "log10_prefactor": 13.5}, {"step": "Rh(CH2CHCHCH2)(Cp)* → Rh(CH2CHCHCH)(Cp)* + H*", "note": "Its top is the highest of several saddles.", "rev-vdW-DF2": [-0.66, 0.63, 7.7, 8.6, 9.2], "r²SCAN+rVV10": [-0.72, 0.57, 8.3, 9.0, 9.6], "optB88-vdW": [-0.61, 0.76, 6.3, 7.4, 8.1], "RPBE": [-0.7, 0.95, 4.3, 5.7, 6.7], "bonds_at_the_saddle": "C–H 1.59 Å", "log10_prefactor": 14.1}, {"step": "Rh(CH2CHCHCH2)(Cp)* → Rh(CH2CHCHCH2)Cp(g)", "rev-vdW-DF2": [2.83, 2.83, -12.5, -7.3, -3.7], "r²SCAN+rVV10": [3.29, 3.29, -17.4, -11.3, -7.1], "optB88-vdW": [2.8, 2.8, -12.2, -7.0, -3.4], "RPBE": [0.57, 0.57, 11.6, 12.6, 13.1], "log10_prefactor": 17.6}], "CH3CH(CH3)OH*": [{"step": "CH3CH(CH3)OH* → CH3CH(CH3)OH(g)", "rev-vdW-DF2": [0.83, 0.83, 8.3, 9.7, 10.6], "r²SCAN+rVV10": [1.03, 1.03, 6.1, 7.9, 9.1], "optB88-vdW": [0.9, 0.9, 7.6, 9.1, 10.1], "RPBE": [-0.06, 0.0, 13.0, 13.1, 13.1], "log10_prefactor": 17.0}, {"step": "CH3CH(CH3)OH* → CH3CH(CH3)O* + H*", "rev-vdW-DF2": [-0.29, 0.79, 6.6, 7.7, 8.5], "r²SCAN+rVV10": [-0.42, 0.83, 6.2, 7.4, 8.2], "optB88-vdW": [-0.26, 0.84, 6.2, 7.3, 8.1], "RPBE": [0.01, 0.97, 4.8, 6.2, 7.2], "bonds_at_the_saddle": "O–H 1.54 Å", "log10_prefactor": 14.7}, {"step": "CH3CH(CH3)OH* → CH3CH(CH2)OH* + H*", "values": "as above"}], "CH2CHCHCH2*": [{"step": "CH2CHCHCH2* → CH2CHCCH2* + H*", "rev-vdW-DF2": [-0.04, 0.43, 9.8, 10.3, 10.7], "r²SCAN+rVV10": [-0.06, 0.43, 9.8, 10.3, 10.7], "optB88-vdW": [0.06, 0.53, 8.7, 9.5, 10.0], "RPBE": [0.1, 0.58, 8.2, 9.0, 9.6], "bonds_at_the_saddle": "C–H 1.61 Å", "log10_prefactor": 14.1}, {"step": "CH2CHCHCH2* → CH2CHCHCH* + H*", "rev-vdW-DF2": [-0.11, 0.5, 8.8, 9.5, 10.0], "r²SCAN+rVV10": [-0.14, 0.5, 8.7, 9.4, 9.9], "optB88-vdW": [-0.01, 0.6, 7.7, 8.6, 9.2], "RPBE": [0.05, 0.65, 7.2, 8.1, 8.8], "bonds_at_the_saddle": "C–H 1.59 Å", "log10_prefactor": 13.8}, {"step": "CH2CHCHCH2* → CH2CHCHCH2(g)", "values": "as above"}], "(Cp)*": [{"step": "(Cp)* → cyclo[CCHCHCHCH]* + H*", "rev-vdW-DF2": [0.69, 1.13, 2.8, 4.7, 6.0], "r²SCAN+rVV10": [0.66, 1.16, 2.6, 4.5, 5.9], "optB88-vdW": [0.74, 1.19, 2.3, 4.2, 5.6], "RPBE": [0.74, 1.19, 2.3, 4.2, 5.6], "bonds_at_the_saddle": "C–H 1.71 Å", "log10_prefactor": 14.7}, {"step": "(Cp)* → CHCHCHCHCH*", "rev-vdW-DF2": [0.36, 1.14, 1.6, 3.6, 5.0], "r²SCAN+rVV10": [0.31, 1.17, 1.3, 3.3, 4.8], "optB88-vdW": [0.44, 1.2, 0.9, 3.0, 4.5], "RPBE": [0.47, 1.23, 0.6, 2.8, 4.3], "bonds_at_the_saddle": "C–C 1.99 Å", "log10_prefactor": 13.6}]}, "the_precursor_alone": {"about": "One dose and purge of the precursor on the clean face at 400 °C, in rev-vdW-DF2's simulation.", "gases_given_off_less_taken_up_per_nm2": {"H2(g)": 5.2, "Rh(CH2CHCHCH2)Cp(g)": -1.8, "CpH(g)": 0.04, "CH2CHCHCH2(g)": 0.021}, "left_on_each_nm2": {"CCHCHCHC*": 1.8, "CCHCHC*": 1.7}, "one_of_its_routes": "Rh(CH2CHCHCH2)Cp(g) → Rh(s) + CCHCHCHC* + CCHCHC* + 3 H2(g)", "steps": [{"step": "Rh(CH2CHCHCH2)Cp(g) → Rh(CH2CHCHCH2)(Cp)*", "values": "as above"}, {"step": "Rh(CH2CHCHCH2)(Cp)* → Rh(CH2CHCHCH2)* + (Cp)*", "values": "as above"}, {"step": "(Cp)* → CHCHCHCHCH*", "values": "as above"}, {"step": "Rh(CH2CHCHCH2)* → Rh(CH2CHCHCH)* + H*", "rev-vdW-DF2": [-0.21, 0.44, 9.5, 10.0, 10.4], "r²SCAN+rVV10": [-0.3, 0.39, 10.0, 10.5, 10.8], "optB88-vdW": [-0.1, 0.59, 7.9, 8.7, 9.3], "RPBE": [0.11, 0.63, 7.4, 8.3, 8.9], "bonds_at_the_saddle": "C–H 1.60 Å", "log10_prefactor": 13.9}, {"step": "Rh(CH2CHCHCH)* → Rh* + CH2CHCHCH*", "rev-vdW-DF2": [0.23, 0.53, 7.6, 8.6, 9.2], "r²SCAN+rVV10": [0.28, 0.53, 7.5, 8.5, 9.2], "optB88-vdW": [0.24, 0.55, 7.3, 8.3, 9.0], "RPBE": [0.22, 0.6, 6.8, 7.9, 8.6], "bonds_at_the_saddle": "Rh–C 2.73 Å", "log10_prefactor": 13.2}, {"step": "CHCHCHCHCH* → CHCHCHCHC* + H*", "rev-vdW-DF2": [-0.25, 0.33, 10.6, 11.1, 11.4], "r²SCAN+rVV10": [-0.31, 0.31, 10.8, 11.2, 11.5], "optB88-vdW": [-0.2, 0.38, 10.0, 10.6, 11.0], "RPBE": [-0.22, 0.37, 10.2, 10.7, 11.1], "bonds_at_the_saddle": "C–H 1.57 Å", "log10_prefactor": 13.9}, {"step": "CHCHCHCHC* → CCHCHCHC* + H*", "rev-vdW-DF2": [-0.23, 0.39, 10.6, 11.1, 11.6], "r²SCAN+rVV10": [-0.3, 0.35, 11.0, 11.5, 11.9], "optB88-vdW": [-0.21, 0.42, 10.2, 10.8, 11.3], "RPBE": [-0.27, 0.37, 10.8, 11.3, 11.7], "bonds_at_the_saddle": "C–H 1.50 Å", "log10_prefactor": 14.5}, {"step": "CH2CHCHCH* → CH2CHCHC* + H*", "rev-vdW-DF2": [-0.17, 0.39, 10.1, 10.7, 11.1], "r²SCAN+rVV10": [-0.27, 0.33, 10.7, 11.2, 11.5], "optB88-vdW": [-0.09, 0.47, 9.2, 9.9, 10.4], "RPBE": [-0.13, 0.43, 9.6, 10.2, 10.7], "bonds_at_the_saddle": "C–H 1.56 Å", "log10_prefactor": 14.1}, {"step": "CH2CHCHC* → CHCHCHC* + H*", "rev-vdW-DF2": [-0.03, 0.61, 7.8, 8.7, 9.3], "r²SCAN+rVV10": [-0.11, 0.59, 8.1, 8.9, 9.5], "optB88-vdW": [0.13, 0.73, 6.5, 7.6, 8.4], "RPBE": [0.15, 0.76, 6.3, 7.4, 8.2], "bonds_at_the_saddle": "C–H 1.62 Å", "log10_prefactor": 14.1}, {"step": "CHCHCHC* → CCHCHC* + H*", "rev-vdW-DF2": [-0.25, 0.33, 10.8, 11.2, 11.5], "r²SCAN+rVV10": [-0.31, 0.3, 11.0, 11.4, 11.7], "optB88-vdW": [-0.21, 0.38, 10.2, 10.7, 11.1], "RPBE": [-0.23, 0.36, 10.4, 10.9, 11.3], "bonds_at_the_saddle": "C–H 1.57 Å", "log10_prefactor": 14.1}, {"step": "2 H* → H2*, with no saddle by assumption", "times": "3", "note": "Many starts of H2* fell apart as they relaxed on the learned potential PET-MAD, so the simulation lets it split and rejoin with no saddle, beside any path that has one. DFT didn't test that.", "reaction_energy_eV": {"rev-vdW-DF2": 0.57, "r²SCAN+rVV10": 0.62, "optB88-vdW": 0.53, "RPBE": 0.53}}, {"step": "H2* → H2(g)", "times": "3", "rev-vdW-DF2": [0.47, 0.47, 9.4, 10.2, 10.7], "r²SCAN+rVV10": [0.65, 0.65, 7.4, 8.6, 9.3], "optB88-vdW": [0.39, 0.39, 10.3, 10.9, 11.3], "RPBE": [0.22, 0.22, 12.0, 12.3, 12.6], "log10_prefactor": 14.3}, {"step": "Rh* → Rh(s)", "values": "as above"}]}, "by_thermodynamics": {"about": "Each reactant's most favourable overall reaction by itself or with the film, whatever its rate, among the calculated solids and this network's gases, by rev-vdW-DF2's free energy at 300 °C.", "Rh(CH2CHCHCH2)Cp": {"reaction": "Rh(CH2CHCHCH2)Cp(g) → Rh(s) + 25/4 C(s) + 11/4 CH4(g)", "electronic energy, and free energy at 200, 300 and 400 °C with each gas at 1 bar, in eV": {"rev-vdW-DF2": [-4.74, -5.7, -5.88, -6.05], "r²SCAN+rVV10": [-4.87, -5.83, -6.01, -6.18], "optB88-vdW": [-4.88, -5.84, -6.02, -6.19], "RPBE": [-3.77, -4.73, -4.91, -5.08]}, "agreement": "The functionals agree on the sign at 300 °C, where they differ by up to 1.11 eV, or 19% of its mean size."}, "CH3CH(CH3)OH": {"reaction": "CH3CH(CH3)OH(g) → 1/2 C(s) + 1/2 CO2(g) + 2 CH4(g)", "electronic energy, and free energy at 200, 300 and 400 °C with each gas at 1 bar, in eV": {"rev-vdW-DF2": [-0.65, -1.7, -1.89, -2.07], "r²SCAN+rVV10": [-0.63, -1.68, -1.87, -2.05], "optB88-vdW": [-0.7, -1.75, -1.94, -2.12], "RPBE": [-0.94, -1.99, -2.18, -2.36]}, "agreement": "The functionals agree on the sign at 300 °C, where they differ by up to 0.31 eV, or 16% of its mean size."}}, "decomposition_in_the_gas": {"method": "Single points in Gaussian bases in our DFT code, on PBE0-D3(BJ) structures, for the single steps that a search with the learned potential OrbMol-v2 found likeliest. Saddles have transition-state theory's rates, and bonds that break without one a ceiling, from rejoining at every collision. The rates are for 10 Pa of the vapour in 100 Pa of N2, and are forward ones alone, so less is lost where the products rejoin. Surfaces, chains and routes of several steps aren't counted, and can be far faster. Against 5 measured rates of silanes' and aluminium alkyls' eliminations at high pressure, the rates were off by a mean factor of 18.1 in ωB97M-V, 19.8 in PBE0-D3(BJ) and 86.0 in r²SCAN-D4. As free-energy barriers, in ωB97M-V, 8 differences between them of over 0.2 eV (0.68 on average) were 29% off, and 100% had the right sign. So ωB97M-V missed our pass mark (tenfold, with differences under 50% off and 85% right in sign). No transition metal's rate was checked, nor the slowing at low pressure. These rates aren't in the simulation.", "Rh(CH2CHCHCH2)Cp": {"fastest_at_400_°C": "Rh(CH2CHCHCH2)Cp → RhCp + CH2CHCHCH2", "doubts": ["Some of these results are doubtful; see the notes after them."], "log10 of a ceiling on the calculated channels' forward rate per second at 200, 300 and 400 °C": {"ωB97M-V": [-13.3, -7.4, -3.3], "PBE0-D3(BJ)": [-15.5, -9.2, -4.9], "r²SCAN-D4": [-17.8, -11.2, -6.5], "ωB97M(2)": [-20.0, -13.0, -8.1], "CCSD(T)": [-18.4, -11.7, -6.9]}, "notes_on_the_results": {"doubts": ["The fastest channel, Rh(CH2CHCHCH2)Cp → RhCp + CH2CHCHCH2, needs a change of spin, so its real rate may be lower by many powers of ten.", "ωB97M-V's energy of Rh(CH2CHCHCH2)Cp → RhCp + CH2CHCHCH2 is 47 kJ/mol below CCSD(T)'s 361 (both electronic), so the main value is unsure."]}}, "CH3CH(CH3)OH": {"fastest_at_400_°C": "CH3CH(CH3)OH → CH3CHCH2 + H2O", "log10 of the calculated channels' forward rate per second at 200, 300 and 400 °C": {"ωB97M-V": [-16.1, -10.9, -7.3], "PBE0-D3(BJ)": [-15.7, -10.5, -6.9], "r²SCAN-D4": [-14.0, -9.2, -5.6], "ωB97M(2)": [-16.6, -11.3, -7.6], "CCSD(T)": [-16.9, -11.6, -7.8]}}}}, "simulated_growth": {"about": "Simulated every 25 °C. Growth is the metal's atoms a nm² in the last cycle, and counts from 0.15. It's unlimited, as in chemical vapour deposition, if it's over 30 or if a dose of the precursor by itself still deposits over a quarter as much after 200 to 1,900 s of it, on the shared steps, which lack any traps or routes that this cycle's add. That deposit may then still be changing, by tenfold or more. What one reactant deposits otherwise is named at about that share, and etching is a net loss of the metal. Such rates assume an endless supply of gas. Self-limited growth needn't be saturated, since the cycle may clear the residues that stop a reactant by itself. A window is where growth is self-limited, the metal's share of the deposit is within 9 at.% of the film's, the precursor doesn't go on depositing with its residues, and no foreign solid is named. One is named only if it's favoured at the end of every dose (in unlimited growth, of the precursor's), among the elements and the incomplete set of compounds, nearly all binary, that were calculated. The face also has to hold over one atom a nm² of each of its foreign elements, even if only in whole ligands, so a solid may be favoured within a window too. Of several, the one that gains most for each of its atoms is named, though another may be more stable. All four functionals put every checked deposition from a halide, a carbonyl or RuO4 too far uphill, by about half of its enthalpy's mean size, so a lack of growth, or etching, may be false even where they agree.", "doubt": "As the precursor lands, a ligand already lets go of much of its hold on the metal, so its binding includes that, and its first barriers aren't those of the whole molecule. Whether a search finds such a form is partly chance, and can make similar precursors' binding differ by over 2 eV. The precursor's carbon has no sink in the model's main runs, so any that stays shuts the face, and limits the growth by assumption. A lack of deposition by the precursor alone, or a window's upper end, is therefore no sign that it's stable. In the other limit, if its carbon can also become graphite with no barrier, which may be too easy, the precursor alone first goes on depositing at 450 °C in rev-vdW-DF2. Only bare C atoms and chains become graphite, so any other fragments can jam the face, and delay that by over 100 K.", "rev-vdW-DF2": {"outcomes": {"50 to 500 °C": "no growth of Rh, with solid C favoured", "525 to 650 °C": "unlimited growth, with solid C favoured"}, "°C": [100, 150, 200, 250, 300, 350, 400], "Rh in a cycle": [0, 0, 0, 0, 0, 0, 0.0074], "Rh from the precursor alone, with no sink for its carbon": [0, 0, 0, 0, 0, 0, 0.0073], "Rh from the precursor alone, if its residues can form solids, and its carbon graphite, with no barrier": [0, 0, 0, 0, 0.0086, 0, 0], "C left in broken ligands by its first dose": [12, 13, 14, 15, 15, 16, 16], "at_400_°C_where_the_cycles_give_no_growth": {"left_on_each_nm2": {"CCHCHCHC*": 3.6, "CCHCHC*": 0.34}, "most_limiting_step": "C2H2* → C2H2(g), in the dose and purge of Rh(CH2CHCHCH2)Cp. Its barrier on the bare face is 2.86 eV. Made ten times faster both ways, it raises the growth a few cycles later from 0.0072 to 0.016, the most of 5 tried that pile up no residue. Over the last 20 of 200 more cycles the mean growth is 0.013 with that haste, and 0.0046 without."}}, "r²SCAN+rVV10": {"outcomes": {"50 to 525 °C": "no growth of Rh, with solid C favoured", "550 to 650 °C": "unlimited growth, with solid C favoured"}, "°C": [100, 150, 200, 250, 300, 350, 400], "Rh in a cycle": [0, 0, 0, 0, 0, 0, 0], "Rh from the precursor alone, with no sink for its carbon": [0, 0, 0, 0, 0, 0, 0], "Rh from the precursor alone, if its residues can form solids, and its carbon graphite, with no barrier": [0, 0, 0, 0, 0.011, 0, 0], "C left in broken ligands by its first dose": [15, 15, 15, 16, 17, 17, 18], "at_400_°C_where_the_cycles_give_no_growth": {"left_on_each_nm2": {"CCHCHCHC*": 3.8, "CCHCHC*": 0.22}, "most_limiting_step": "The face is still slowly filling with C, of which the doses remove less than they bring."}}, "optB88-vdW": {"outcomes": {"50 to 475 °C": "no growth of Rh, with solid C favoured", "500 to 650 °C": "unlimited growth, with solid C favoured"}, "°C": [100, 150, 200, 250, 300, 350, 400], "Rh in a cycle": [0, 0, 0, 0, 0, 0.0054, 0.011], "Rh from the precursor alone, with no sink for its carbon": [0.015, 0, 0, 0, 0, 0, 0.0091], "Rh from the precursor alone, if its residues can form solids, and its carbon graphite, with no barrier": [0.015, 0, 0, 0, 0.0079, 0, 0], "still_changing_in_the_last_cycle": "100 °C", "C left in broken ligands by its first dose": [7.2, 12, 13, 14, 14, 14, 14], "at_400_°C_where_the_cycles_give_no_growth": {"left_on_each_nm2": {"CCHCHCHC*": 3.6, "CCHCHC*": 0.28, "C2*": 0.14}, "most_limiting_step": "C2H2* → C2H2(g), in the dose and purge of CH3CH(CH3)OH. Its barrier on the bare face is 2.71 eV. Made ten times faster both ways, it raises the growth a few cycles later from 0.011 to 0.022, the most of 22 tried that pile up no residue. Over the last 20 of 200 more cycles the mean growth is 0.03 with that haste, and 0.01 without."}}, "RPBE": {"outcomes": {"50 to 650 °C": "no growth of Rh, with solid C favoured"}, "°C": [100, 150, 200, 250, 300, 350, 400], "Rh in a cycle": [0, 0, 0, 0, 0, 0, 0], "Rh from the precursor alone, with no sink for its carbon": [0, 0, 0, 0, 0, 0, 0], "Rh from the precursor alone, if its residues can form solids, and its carbon graphite, with no barrier": [0, 0, 0, 0.0086, 0, 0.059, 1.7], "C left in broken ligands by its first dose": [4.3, 8.5, 9.8, 11, 10, 8.9, 7.5], "at_400_°C_where_the_cycles_give_no_growth": {"left_on_each_nm2": {"C*": 3.1, "C2*": 1.3}}}, "rev-vdW-DF2, if every adsorbate crowds every other": {"50 to 500 °C": "no growth of Rh, with solid C favoured", "525 to 650 °C": "unlimited growth, with solid C favoured"}}, "one_simulated_cycle": {"about": "Cycle 100 of rev-vdW-DF2's simulation at 400 °C, on each nm². Only the largest amounts are given.", "doses": [{"dose": "Rh(CH2CHCHCH2)Cp", "gases_given_off_less_taken_up": {"C2H2(g)": 0.017, "Rh(CH2CHCHCH2)Cp(g)": -0.0074}, "left_after_its_purge": {"CCHCHCHC*": 3.6, "CCHCHC*": 0.35}}, {"dose": "CH3CH(CH3)OH", "gases_given_off_less_taken_up": {"C2H2(g)": 0.013}, "left_after_its_purge": {"CCHCHCHC*": 3.6, "CCHCHC*": 0.34}}], "atoms_still_piling_up_in_each_cycle": {"C": 0.0075, "H": 0.0065}}, "simulated_window_up_to_400_°C": {"rev-vdW-DF2": "none", "r²SCAN+rVV10": "none", "optB88-vdW": "none", "RPBE": "none", "agreement": "No functional has one.", "rev-vdW-DF2, if every adsorbate crowds every other": "none"}}